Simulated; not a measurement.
{"formula": "K2CuP", "space_group": "Cmcm", "property": "electric field gradients and quadrupole couplings", "method": {"name": "r²SCAN+rVV10", "program": "dft", "known_error": "In our tests on 74 crystals, 83 quadrupole couplings of various elements lay typically 10% from the measured ones, and within 25% four times in five, though small ones can be far off."}, "notes": ["The gradients are for atoms at rest. Vzz is the tensor's principal value of largest size. A coupling is the size of eQVzz/h, for the isotope's tabulated quadrupole moment Q (Stone, IAEA, INDC(NDS)-0833, 2021).", "The remaining notes are on the crystal's structure and ground state.", "The gap in r²SCAN+rVV10 is typically 20 to 30% too narrow, by our tests."], "caution": "Some of these results are doubtful; see the notes after them.", "values": {"sites": {"K": {"Vzz_1e21_V_per_m2": -1.33, "asymmetry": 0.18, "isotope": "39K", "quadrupole_coupling_size_MHz": 1.93, "highest_NQR_line_MHz": 0.971}, "Cu": {"Vzz_1e21_V_per_m2": -10.1, "asymmetry": 0.04, "Vzz_axis": "towards a neighbouring P", "isotope": "63Cu", "quadrupole_coupling_size_MHz": 53.9, "highest_NQR_line_MHz": 27.0}, "P": {"Vzz_1e21_V_per_m2": -0.166, "asymmetry": 0.97}}}, "structure": {"cell": {"a": 9.767, "b": 7.371, "c": 5.651}, "sites": [["K", "8g", 0.1684, 0.3571, 0.25], ["Cu", "4a", 0, 0, 0], ["P", "4c", 0, 0.7668, 0.25]], "relaxed_in": "r²SCAN+rVV10", "starting_structure": "a calculated one from the Materials Project"}, "ground_state": {"method": "r²SCAN+rVV10", "program": "dft", "energy_above_hull_meV_per_atom": 0, "magnetic_order": "none"}, "notes_on_the_results": {"notes": ["Among the atoms of Cu, Vzz lies along 2 different directions.", "By Löwdin's projections, Cu's d orbitals hold 9.79 electrons, and dxy + dx²−y² − (dxz + dyz)/2 − dz² is +0.15, with z along the axis of Vzz. These counts move charge from anions to cations, so they compare only between sites with like neighbours, and to about 0.03 electron. A positive imbalance makes Vzz more positive, but uneven p orbitals, which aren't counted, often outweigh it.", "Where the asymmetry is near 1, Vzz's sign and axis say little."]}, "run_times": {"this_property": ["r²SCAN+rVV10 single point with electric field gradients (8 atoms, 192 k-points): 11 s on 4 vCPUs (AMD EPYC).", "r²SCAN+rVV10 single point (8 atoms, 192 k-points): 15 s on 4 vCPUs (AMD EPYC).", "Together these used 1.7 vCPU-minutes."]}}